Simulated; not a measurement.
{"formula": "Sr2Ag3Ga5", "space_group": "Ibam", "property": "plasma frequency and Fermi velocity", "method": {"name": "r²SCAN", "program": "The DFT code and BoltzTraP2 26.3.1", "known_error": "In our tests on 28 metals, its plasma frequencies missed the measured ones by 13% in the median and were mostly too high, most of all in the magnets Fe and FeSn, at 1.7 and 2.6 times the measured."}, "notes": ["BoltzTraP2 interpolated the bands from 4508 irreducible k-points. The sums over the Fermi surface are at 300 K, without spin–orbit coupling. The plasma frequency is Drude's, unscreened. All electrons are taken to have one mean free path λ, which isn't calculated. Correlations that make electrons heavier are left out."], "values": {"plasma_frequency_eV": 4.07, "rms_fermi_velocity_1e5_m_per_s": 5.95, "resistivity_times_mean_free_path_1e-16_ohm_m2": 18.8, "lowest_plasma_frequency_eV": 3.89, "highest_plasma_frequency_eV": 4.38, "resistivity_times_mean_free_path_along_best_axis_1e-16_ohm_m2": 16.0, "resistivity_times_mean_free_path_along_worst_axis_1e-16_ohm_m2": 21.6}, "structure": {"cell": {"a": 10.973, "b": 12.568, "c": 6.247}, "sites": [["Sr", "8j", 0.2452, 0.3747, 0], ["Ag", "4a", 0, 0, 0.25], ["Ag", "8j", 0.1264, 0.6287, 0], ["Ga", "4b", 0.5, 0, 0.25], ["Ga", "8g", 0, 0.2399, 0.25], ["Ga", "8j", 0.1362, 0.1253, 0]], "relaxed_in": "r²SCAN", "starting_structure": "a calculated one from the Alexandria database"}, "ground_state": {"method": "r²SCAN", "program": "dft", "energy_above_hull_meV_per_atom": 27, "magnetic_order": "none"}, "notes_on_the_results": {"notes": ["The plasma frequency is 4.38 eV along c, 3.92 along b and 3.89 along a, with a root mean square of 4.07. On their own k-mesh, these sums have 0.38 states per eV and atom at the Fermi level.", "The resistivity times λ is 16.0 × 10⁻¹⁶ Ω m² along c, 19.7 along b and 21.6 along a, with a harmonic mean of 18.8."]}, "run_times": {"this_property": ["r²SCAN single point with band energies, 15 runs (20 atoms, 144 k-points): from 22 s (bands at 38 k-points) to 5.3 min (bands at 1,127 k-points) on 16 vCPUs, summing to 23 min.", "BoltzTraP2, band interpolation and Boltzmann transport, 5 runs (20 atoms, 9 bands): from 4 s (38 irreducible k-points) to 20 s (1,619 irreducible k-points) on 4 vCPUs (AMD EPYC), summing to 43 s.", "BoltzTraP2, band interpolation and Boltzmann transport (20 atoms, 9 bands, 4,508 irreducible k-points): 62 s on 32 vCPUs (Intel Xeon).", "Together these used 6.8 vCPU-hours."]}}